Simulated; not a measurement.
{"formula": "Ir", "space_group": "Fm-3m", "property": "sound speeds, the Debye temperature, and rough estimates of the thermal conductivity", "method": {"name": "Christoffel's equation for sound, starting from the crystal as relaxed in revTPSS", "program": "VASP 6.6.1", "run_in": "revTPSS", "by_quantity": ["Debye temperature, longitudinal speed of sound, transverse speed of sound: revTPSS, from the elastic constants"], "in_general": "The elastic constants, from strained cells in the ground state's own method, give the speeds and the Debye temperature. Cahill's model gives the conductivity of a glass, and Slack's formula a rough one for the crystal, with no scattering calculated and the anharmonicity guessed from Poisson's ratio. In our test on 51 measured crystals, with r²SCAN's elastic constants, Slack's was typically off by a factor of 2.6, either way. The ground state's own program gives the stresses. Our own scripts fit the elastic constants to them, and apply the published formulas."}, "structure": {"cell": {"a": 3.826}, "sites": [["Ir", "4a", 0, 0, 0]], "relaxed_in": "revTPSS", "starting_structure": "a measured one from the Crystallography Open Database"}, "values": {"longitudinal_sound_speed_of_a_polycrystal_in_km/s": 5.65, "shear_sound_speed_of_a_polycrystal_in_km/s": 3.31, "Debye_mean_of_the_sound_speeds_in_km/s": 3.66, "highest_sound_speed_in_any_direction_in_km/s": 5.88, "lowest_sound_speed_in_any_direction_in_km/s": 2.93, "acoustic_impedance_of_a_polycrystal_in_MRayl": 128.9, "Debye_temperature_from_the_elastic_constants_in_K": 452, "least_lattice_thermal_conductivity_at_300_K_by_Cahill's_model_in_W/(m_K)": 1.03, "lattice_thermal_conductivity_at_300_K_by_Slack's_formula_in_W/(m_K)": null}, "notes_on_the_results": {"notes": ["Sound, from the elastic constants by VASP's revTPSS: in a polycrystal 5.65 km/s lengthwise and 3.31 in shear, from a bulk modulus of 395 GPa, a shear modulus of 250 GPa and a density of 22.80 g/cm³. Its acoustic impedance is 128.9 MRayl.", "The three waves' speeds in km/s are 5.36, 3.59 and 3.59 along a. Over all directions they range from 2.93 to 5.88.", "Debye temperature: 452 K, from a mean speed of 3.66 km/s, which is over the single crystal's directions and weights the slowest waves most.", "Cahill's model gives 1.03 W/(m K) at 300 K for the conductivity that its lattice would have as a glass, which is roughly the least that it could have.", "In revTPSS it is a metal, whose electrons carry and scatter heat, so Slack's estimate is left out."]}, "run_times": {"this_calculation": ["The learned potential PET-OMat, finite-difference Hessian to precondition DFT's relaxation, 2 runs (1 atom): 1 s each on 4 vCPUs (AMD EPYC).", "VASP, revTPSS relaxation in a fixed cell for the elastic constants, 2 runs (1 atom, 30×30×30 k-mesh, 1 step): 2.5 to 2.7 min each on 16 vCPUs (AMD EPYC).", "Together these used 83 vCPU-minutes."]}}